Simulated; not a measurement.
{"material": "amorphous Hf₀.₈Ge₀.₂O₂ on Si", "family": "amorphous insulators on silicon, germanium and other cubic channels", "design": {"channel": "Si", "host": "Hf", "guest": "Ge", "share": 0.2, "nitrogen": 0}, "what": "one periodic stack of amorphous Hf₀.₈Ge₀.₂O₂ and Si(001), with two interfaces", "formula": "Hf32Ge8O96Si88", "method": "A stack is periodic, with two abrupt interfaces on Si(001), and has no native oxide, interlayer, hydrogen or fixed charge. The insulator has just enough extra anions to take the electrons of the faces' cut bonds. The insulator was melted and quenched between the faces by the learned potential PET-MAD, with every mass set to 25 u, under restraints that keep the channel whole, its back bonds free of anions, the anions apart and the film unpolarised. Then r²SCAN relaxed it for up to about eight steps at one k-point, with the channel's inner planes held, and lined up the two sides by the potentials at their atoms. The insulator's edges are medians over 6 cells of the glass alone, which PET-MAD quenched and r²SCAN relaxed. They are from PBE0 with 1/ε∞ of exact exchange, in one snapshot of PET-MAD's zero-point and 300 K vibrations. The channel's edges are HSE06's at r²SCAN's lattice, with the valence edge raised as spin–orbit coupling raises r²SCAN's. The code is our DFT code, but for the channel's lattice and spin–orbit shift and the glass's ε∞, which are VASP's.", "check_against_measurements": {"summary": "This method failed its check, against internal photoemission from one group on 12 channels and photoemission from seven groups on silicon. Between channels, a change in the insulator's conduction edge over the channel's valence edge was 0.68 eV off (root mean square), where 0.5 was allowed and predicting no change gives 0.70. A change of insulator was 0.69 eV off for electrons, against 0.64, and 0.87 for holes, against 0.92. Without silica, both were about twice as far off as predicting no change. Against internal photoemission, the conduction edges of insulators other than silica lay 0.5 eV too low on silicon, on average, and 0.5 eV too high on germanium. Barriers for holes were 0.7 eV too high on average, and Al₂O₃'s and HfO₂'s on silicon 0.9 to 2.3 eV too high. Nine of the alloy channels weren't compared, SiGe among them. The channel's gap, which the barrier for electrons subtracts, is unchecked, as are the density, the permittivity and the bonds.", "properties": {}}, "caveats": ["The potential feels no long-range field, and it sets where the ions near the interface end up, and so the interface's dipole. Melting eight pairs again in r²SCAN moved their mean barriers by up to 0.7 eV, and the standard errors leave that out.", "A stack has a gap if r²SCAN gives it over 0.3 eV at its one k-point. The others are averaged in, and the mean is unsound if they are the majority.", "By our own rule, a cell is partly crystallised if its cations' strongest Bragg peak is over half a perfect crystal's. Glassy ones have 0.15 to 0.4 of it, and some lie between.", "The hybrid's gaps of these glasses can miss those of real films by about 2 eV either way. Silica's is 9.9 eV against a measured 8.9 (Afanas'ev and Stesmans, 2000)."], "against_photoemission": "This very pair wasn't compared. In the check's HfO₂ on Si, the insulator's conduction edge over the channel's valence edge is 0.65 eV below the median of 3 series of measurements (whose values span 0.1 eV), and the barrier for holes is 1.12 eV above the median of 6 series of measurements (whose values span 0.6 eV). In the check's Hf₀.₉Si₀.₁O₂ on Si, the insulator's conduction edge over the channel's valence edge is 0.25 eV below one group's measured value, and the barrier for holes is 0.63 eV above one group's measured value. This design may miss by another amount.", "this_stack": {"electron_barrier_ev": 2.372, "hole_barrier_ev": 2.583, "r2scan_gap_at_one_k_point_ev": 0.363}, "mean_of_all_stacks": {"electron_barrier_ev": 1.753, "hole_barrier_ev": 3.199, "percent_with_a_gap": 60.0}, "partly_crystallised": false, "strongest_bragg_peak_of_the_cations": 0.258, "mean_atom_of_the_channel_faces": {"bonds_to_insulator_anions": 2.0, "bonds_to_insulator_cations": 0.0, "bonds_along_the_face": 0.0, "share_with_under_four_bonds": 0.0}, "largest_force_left_ev_angstrom": 0.041, "quench_ps": 13.8, "structure_from_learned_potential": {"lattice_angstrom": [[10.88, 0.0, 0.0], [0.0, 10.88, 0.0], [0.0, 0.0, 31.583]], "sites_fractional": [["Si", 0.9707, 0.9736, 0.4359], ["Si", 0.2627, 0.2644, 0.4285], ["Si", 0.0181, 0.5369, 0.4365], ["Si", 0.2341, 0.7424, 0.4392], ["Si", 0.5165, 0.0253, 0.424], ["Si", 0.7195, 0.2377, 0.4284], ["Si", 0.4769, 0.4668, 0.4298], ["Si", 0.7631, 0.7654, 0.4282], ["Si", 0.1188, 0.3839, 0.3912], ["Si", 0.37, 0.1287, 0.3834], ["Si", 0.1234, 0.8756, 0.3917], ["Si", 0.3723, 0.6281, 0.3928], ["Si", 0.6197, 0.3755, 0.383], ["Si", 0.8762, 0.1277, 0.3916], ["Si", 0.6237, 0.8749, 0.3855], ["Si", 0.8787, 0.6276, 0.3874], ["Si", 0.0001, 0.2523, 0.3472], ["Si", 0.245, 0.9967, 0.3452], ["Si", 0.0029, 0.7529, 0.345], ["Si", 0.249, 0.5032, 0.3467], ["Si", 0.498, 0.2492, 0.3415], ["Si", 0.7536, 0.0029, 0.3451], ["Si", 0.4965, 0.7465, 0.3458], ["Si", 0.7523, 0.5022, 0.3446], ["Si", 0.125, 0.125, 0.3014], ["Si", 0.375, 0.375, 0.3014], ["Si", 0.125, 0.625, 0.3014], ["Si", 0.375, 0.875, 0.3014], ["Si", 0.625, 0.125, 0.3014], ["Si", 0.875, 0.375, 0.3014], ["Si", 0.625, 0.625, 0.3014], ["Si", 0.875, 0.875, 0.3014], ["Si", 0.0, 0.0, 0.2584], ["Si", 0.25, 0.25, 0.2584], ["Si", 0.0, 0.5, 0.2584], ["Si", 0.25, 0.75, 0.2584], ["Si", 0.5, 0.0, 0.2584], ["Si", 0.75, 0.25, 0.2584], ["Si", 0.5, 0.5, 0.2584], ["Si", 0.75, 0.75, 0.2584], ["Si", 0.125, 0.375, 0.2153], ["Si", 0.375, 0.125, 0.2153], ["Si", 0.125, 0.875, 0.2153], ["Si", 0.375, 0.625, 0.2153], ["Si", 0.625, 0.375, 0.2153], ["Si", 0.875, 0.125, 0.2153], ["Si", 0.625, 0.875, 0.2153], ["Si", 0.875, 0.625, 0.2153], ["Si", 0.0, 0.25, 0.1722], ["Si", 0.25, 0.0, 0.1722], ["Si", 0.0, 0.75, 0.1722], ["Si", 0.25, 0.5, 0.1722], ["Si", 0.5, 0.25, 0.1722], ["Si", 0.75, 0.0, 0.1722], ["Si", 0.5, 0.75, 0.1722], ["Si", 0.75, 0.5, 0.1722], ["Si", 0.125, 0.125, 0.1292], ["Si", 0.375, 0.375, 0.1292], ["Si", 0.125, 0.625, 0.1292], ["Si", 0.375, 0.875, 0.1292], ["Si", 0.625, 0.125, 0.1292], ["Si", 0.875, 0.375, 0.1292], ["Si", 0.625, 0.625, 0.1292], ["Si", 0.875, 0.875, 0.1292], ["Si", 0.0065, 0.9938, 0.0834], ["Si", 0.2508, 0.2464, 0.0839], ["Si", 0.9962, 0.4992, 0.0851], ["Si", 0.2447, 0.7514, 0.0855], ["Si", 0.5034, 0.9977, 0.0885], ["Si", 0.755, 0.2527, 0.083], ["Si", 0.5026, 0.4924, 0.0867], ["Si", 0.7542, 0.7512, 0.0871], ["Si", 0.1209, 0.3733, 0.0414], ["Si", 0.3789, 0.1086, 0.0434], ["Si", 0.1266, 0.8676, 0.0351], ["Si", 0.3714, 0.6168, 0.0477], ["Si", 0.6232, 0.3774, 0.0384], ["Si", 0.8886, 0.1241, 0.0406], ["Si", 0.6339, 0.8812, 0.0457], ["Si", 0.8681, 0.6261, 0.0417], ["Si", 0.0203, 0.238, 0.993], ["Si", 0.3012, 0.9489, 0.9959], ["Si", 0.0136, 0.714, 0.9938], ["Si", 0.2326, 0.5173, 0.0015], ["Si", 0.5199, 0.2165, 0.0012], ["Si", 0.7377, 0.0242, 0.0002], ["Si", 0.4999, 0.7479, 0.0119], ["Si", 0.7031, 0.5495, 0.9984], ["O", 0.133, 0.8377, 0.845], ["O", 0.9726, 0.5857, 0.6644], ["O", 0.1354, 0.2076, 0.9616], ["O", 0.4036, 0.839, 0.9865], ["Hf", 0.8669, 0.4334, 0.6435], ["Ge", 0.1952, 0.4589, 0.9079], ["Hf", 0.2474, 0.3655, 0.7357], ["Hf", 0.282, 0.5807, 0.6562], ["O", 0.7258, 0.3255, 0.8117], ["O", 0.5028, 0.0113, 0.5758], ["O", 0.652, 0.2622, 0.7096], ["Hf", 0.997, 0.576, 0.7292], ["O", 0.5912, 0.6046, 0.6773], ["O", 0.4611, 0.9801, 0.4673], ["O", 0.5418, 0.0274, 0.7374], ["O", 0.1271, 0.6368, 0.4487], ["Hf", 0.9635, 0.6853, 0.6075], ["Hf", 0.1425, 0.8385, 0.7192], ["O", 0.163, 0.6499, 0.6136], ["O", 0.957, 0.7156, 0.9461], ["O", 0.2824, 0.007, 0.9493], ["O", 0.0472, 0.7943, 0.5602], ["O", 0.2078, 0.5705, 0.8707], ["O", 0.9382, 0.5067, 0.4782], ["O", 0.9774, 0.9286, 0.71], ["Hf", 0.396, 0.9212, 0.522], ["O", 0.7413, 0.757, 0.9054], ["O", 0.821, 0.0859, 0.6961], ["O", 0.2445, 0.2221, 0.7801], ["O", 0.0356, 0.4542, 0.9171], ["Ge", 0.9447, 0.3171, 0.9079], ["O", 0.0358, 0.3144, 0.5217], ["O", 0.2832, 0.1023, 0.6293], ["O", 0.5002, 0.7663, 0.7376], ["O", 0.6794, 0.4083, 0.642], ["O", 0.1685, 0.657, 0.7056], ["O", 0.0003, 0.5453, 0.5659], ["O", 0.2061, 0.1969, 0.4683], ["O", 0.2531, 0.9629, 0.7448], ["O", 0.2871, 0.8075, 0.4812], ["O", 0.6126, 0.7622, 0.6141], ["O", 0.6931, 0.0388, 0.8051], ["Ge", 0.7736, 0.9172, 0.9072], ["O", 0.4728, 0.9594, 0.6638], ["O", 0.3539, 0.4326, 0.7872], ["O", 0.7951, 0.0211, 0.5535], ["O", 0.0953, 0.4489, 0.753], ["Hf", 0.1528, 0.2473, 0.6398], ["O", 0.879, 0.2258, 0.7682], ["O", 0.0114, 0.0048, 0.4839], ["O", 0.8021, 0.5879, 0.6119], ["O", 0.563, 0.8273, 0.5296], ["O", 0.7348, 0.302, 0.4734], ["Hf", 0.6161, 0.5716, 0.6147], ["O", 0.4236, 0.7273, 0.8865], ["O", 0.8757, 0.4202, 0.7066], ["O", 0.44, 0.2498, 0.9592], ["Hf", 0.6393, 0.3929, 0.5182], ["O", 0.1683, 0.8844, 0.6605], ["O", 0.3221, 0.086, 0.5354], ["O", 0.9115, 0.67, 0.8463], ["O", 0.6161, 0.9375, 0.8928], ["O", 0.7992, 0.4001, 0.5494], ["Hf", 0.662, 0.37, 0.8656], ["O", 0.4854, 0.3861, 0.861], ["O", 0.806, 0.9703, 0.9576], ["O", 0.5889, 0.4604, 0.7446], ["Hf", 0.9752, 0.1087, 0.7324], ["Hf", 0.4178, 0.1835, 0.585], ["Ge", 0.8343, 0.9291, 0.6756], ["O", 0.7033, 0.9927, 0.6393], ["Ge", 0.1972, 0.694, 0.5557], ["O", 0.7815, 0.8043, 0.7995], ["O", 0.762, 0.5246, 0.953], ["O", 0.5931, 0.6516, 0.9872], ["Hf", 0.9557, 0.9488, 0.5419], ["O", 0.064, 0.0708, 0.5662], ["O", 0.2356, 0.3162, 0.885], ["Hf", 0.8395, 0.1382, 0.8252], ["O", 0.7061, 0.6924, 0.4685], ["O", 0.5237, 0.2915, 0.5488], ["O", 0.4397, 0.4873, 0.6296], ["O", 0.2453, 0.2782, 0.5796], ["O", 0.9645, 0.0195, 0.7922], ["O", 0.5479, 0.4884, 0.473], ["O", 0.7162, 0.8548, 0.7081], ["O", 0.8918, 0.8445, 0.6329], ["Hf", 0.5515, 0.785, 0.6758], ["Hf", 0.8595, 0.6049, 0.9065], ["O", 0.3937, 0.2504, 0.7122], ["O", 0.9859, 0.3048, 0.6262], ["Hf", 0.7509, 0.3687, 0.75], ["Ge", 0.9443, 0.4391, 0.5303], ["Hf", 0.9713, 0.8442, 0.818], ["O", 0.9627, 0.2118, 0.8682], ["O", 0.1321, 0.6224, 0.989], ["Hf", 0.5517, 0.0678, 0.8495], ["O", 0.5114, 0.8928, 0.8229], ["Ge", 0.674, 0.7109, 0.5223], ["Hf", 0.2724, 0.7247, 0.8499], ["O", 0.6967, 0.5761, 0.8609], ["O", 0.5176, 0.217, 0.6408], ["Hf", 0.6056, 0.1005, 0.6799], ["O", 0.3688, 0.3662, 0.4401], ["O", 0.6003, 0.6757, 0.8022], ["O", 0.7947, 0.7825, 0.5497], ["O", 0.8632, 0.8687, 0.4438], ["Hf", 0.1595, 0.1876, 0.5311], ["O", 0.908, 0.2733, 0.9596], ["O", 0.2127, 0.3985, 0.6678], ["O", 0.6184, 0.5754, 0.5464], ["Hf", 0.6677, 0.9213, 0.5808], ["Hf", 0.6247, 0.8787, 0.7697], ["Hf", 0.3702, 0.1038, 0.7502], ["O", 0.2802, 0.4664, 0.9549], ["Hf", 0.2989, 0.1785, 0.9297], ["Hf", 0.3533, 0.2953, 0.8305], ["O", 0.8297, 0.5486, 0.7711], ["Hf", 0.458, 0.5905, 0.7633], ["O", 0.3284, 0.6833, 0.7949], ["O", 0.1116, 0.1943, 0.7022], ["O", 0.3751, 0.5068, 0.7114], ["Hf", 0.5239, 0.3913, 0.6828], ["O", 0.8319, 0.4159, 0.8886], ["O", 0.6234, 0.1247, 0.4344], ["O", 0.4651, 0.1665, 0.8021], ["Ge", 0.7726, 0.6398, 0.812], ["O", 0.0196, 0.7445, 0.7641], ["O", 0.2997, 0.84, 0.5715], ["O", 0.6847, 0.1832, 0.8738], ["O", 0.8725, 0.961, 0.8666], ["O", 0.6308, 0.1226, 0.9861], ["O", 0.378, 0.7405, 0.6548], ["Hf", 0.5813, 0.7582, 0.8644], ["O", 0.3895, 0.1341, 0.8763], ["Hf", 0.3166, 0.9185, 0.6301]]}, "structure_after_r2scan": {"lattice_angstrom": [[10.88, 0.0, 0.0], [0.0, 10.88, 0.0], [0.0, 0.0, 31.583]], "sites_fractional": [["Si", 0.9715, 0.9742, 0.4364], ["Si", 0.2641, 0.2655, 0.4292], ["Si", 0.0189, 0.5387, 0.4361], ["Si", 0.235, 0.7433, 0.4398], ["Si", 0.5176, 0.0254, 0.4251], ["Si", 0.7204, 0.2378, 0.4293], ["Si", 0.4787, 0.4667, 0.4308], ["Si", 0.764, 0.766, 0.4287], ["Si", 0.1194, 0.3846, 0.391], ["Si", 0.3704, 0.1281, 0.3839], ["Si", 0.1245, 0.8771, 0.3918], ["Si", 0.3737, 0.6286, 0.393], ["Si", 0.6214, 0.3765, 0.3833], ["Si", 0.8774, 0.128, 0.3915], ["Si", 0.6236, 0.8746, 0.3858], ["Si", 0.8782, 0.6278, 0.387], ["Si", 0.0009, 0.2528, 0.3471], ["Si", 0.2459, 0.9972, 0.3452], ["Si", 0.0036, 0.7537, 0.3456], ["Si", 0.2502, 0.5036, 0.3473], ["Si", 0.4985, 0.2495, 0.3426], ["Si", 0.7536, 0.0027, 0.3458], ["Si", 0.497, 0.7467, 0.3459], ["Si", 0.7525, 0.5022, 0.3445], ["Si", 0.125, 0.125, 0.3014], ["Si", 0.375, 0.375, 0.3014], ["Si", 0.125, 0.625, 0.3014], ["Si", 0.375, 0.875, 0.3014], ["Si", 0.625, 0.125, 0.3014], ["Si", 0.875, 0.375, 0.3014], ["Si", 0.625, 0.625, 0.3014], ["Si", 0.875, 0.875, 0.3014], ["Si", 0.0, 0.0, 0.2584], ["Si", 0.25, 0.25, 0.2584], ["Si", 0.0, 0.5, 0.2584], ["Si", 0.25, 0.75, 0.2584], ["Si", 0.5, 0.0, 0.2584], ["Si", 0.75, 0.25, 0.2584], ["Si", 0.5, 0.5, 0.2584], ["Si", 0.75, 0.75, 0.2584], ["Si", 0.125, 0.375, 0.2153], ["Si", 0.375, 0.125, 0.2153], ["Si", 0.125, 0.875, 0.2153], ["Si", 0.375, 0.625, 0.2153], ["Si", 0.625, 0.375, 0.2153], ["Si", 0.875, 0.125, 0.2153], ["Si", 0.625, 0.875, 0.2153], ["Si", 0.875, 0.625, 0.2153], ["Si", 0.0, 0.25, 0.1722], ["Si", 0.25, 0.0, 0.1722], ["Si", 0.0, 0.75, 0.1722], ["Si", 0.25, 0.5, 0.1722], ["Si", 0.5, 0.25, 0.1722], ["Si", 0.75, 0.0, 0.1722], ["Si", 0.5, 0.75, 0.1722], ["Si", 0.75, 0.5, 0.1722], ["Si", 0.125, 0.125, 0.1292], ["Si", 0.375, 0.375, 0.1292], ["Si", 0.125, 0.625, 0.1292], ["Si", 0.375, 0.875, 0.1292], ["Si", 0.625, 0.125, 0.1292], ["Si", 0.875, 0.375, 0.1292], ["Si", 0.625, 0.625, 0.1292], ["Si", 0.875, 0.875, 0.1292], ["Si", 0.0064, 0.9943, 0.0838], ["Si", 0.2505, 0.246, 0.0844], ["Si", 0.9963, 0.4995, 0.0855], ["Si", 0.2441, 0.7511, 0.0859], ["Si", 0.5035, 0.9978, 0.0888], ["Si", 0.7546, 0.2531, 0.0832], ["Si", 0.5027, 0.4925, 0.087], ["Si", 0.7543, 0.7515, 0.0874], ["Si", 0.1213, 0.3738, 0.042], ["Si", 0.3777, 0.1089, 0.0441], ["Si", 0.1264, 0.8686, 0.0355], ["Si", 0.3712, 0.6169, 0.0485], ["Si", 0.6225, 0.3774, 0.0386], ["Si", 0.8881, 0.1247, 0.0412], ["Si", 0.6341, 0.8817, 0.0463], ["Si", 0.8682, 0.6262, 0.0423], ["Si", 0.0197, 0.2402, 0.9941], ["Si", 0.3011, 0.9497, 0.9972], ["Si", 0.0139, 0.7146, 0.9953], ["Si", 0.2324, 0.5184, 0.0026], ["Si", 0.5186, 0.216, 0.0024], ["Si", 0.7366, 0.0248, 0.0014], ["Si", 0.4998, 0.7486, 0.0134], ["Si", 0.7035, 0.55, 0.9997], ["O", 0.1315, 0.8382, 0.846], ["O", 0.972, 0.5884, 0.665], ["O", 0.136, 0.208, 0.9636], ["O", 0.4037, 0.8401, 0.988], ["Hf", 0.8662, 0.436, 0.6447], ["Ge", 0.1962, 0.4596, 0.9092], ["Hf", 0.2486, 0.3707, 0.7368], ["Hf", 0.2809, 0.5829, 0.6566], ["O", 0.7272, 0.328, 0.8128], ["O", 0.5051, 0.013, 0.5763], ["O", 0.6519, 0.2636, 0.711], ["Hf", 0.9963, 0.5774, 0.7299], ["O", 0.5924, 0.6081, 0.6784], ["O", 0.4634, 0.9817, 0.4686], ["O", 0.5392, 0.0306, 0.7386], ["O", 0.1275, 0.6379, 0.4484], ["Hf", 0.9626, 0.6891, 0.6081], ["Hf", 0.1413, 0.839, 0.7199], ["O", 0.1631, 0.6519, 0.6135], ["O", 0.9567, 0.7174, 0.9477], ["O", 0.2805, 0.0063, 0.9504], ["O", 0.0487, 0.804, 0.5625], ["O", 0.2093, 0.572, 0.8723], ["O", 0.9361, 0.5071, 0.4769], ["O", 0.9761, 0.9296, 0.7104], ["Hf", 0.3982, 0.9245, 0.5235], ["O", 0.7409, 0.7581, 0.9069], ["O", 0.8213, 0.0895, 0.6967], ["O", 0.2426, 0.2257, 0.7806], ["O", 0.0371, 0.4541, 0.9188], ["Ge", 0.9446, 0.3188, 0.9087], ["O", 0.0479, 0.3275, 0.5225], ["O", 0.2843, 0.1041, 0.6299], ["O", 0.5001, 0.7686, 0.7386], ["O", 0.6793, 0.4104, 0.6436], ["O", 0.1682, 0.6579, 0.7063], ["O", 0.9979, 0.559, 0.5635], ["O", 0.2068, 0.1983, 0.4688], ["O", 0.2491, 0.9647, 0.7462], ["O", 0.2881, 0.8103, 0.4811], ["O", 0.6126, 0.7637, 0.615], ["O", 0.6923, 0.0422, 0.8057], ["Ge", 0.7727, 0.918, 0.9083], ["O", 0.472, 0.9621, 0.6649], ["O", 0.3549, 0.4345, 0.7882], ["O", 0.7975, 0.0246, 0.5557], ["O", 0.0954, 0.4517, 0.754], ["Hf", 0.1533, 0.2501, 0.6404], ["O", 0.8786, 0.2265, 0.7683], ["O", 0.0111, 0.0053, 0.4846], ["O", 0.8022, 0.5892, 0.6128], ["O", 0.5643, 0.828, 0.5305], ["O", 0.737, 0.3011, 0.4742], ["Hf", 0.6161, 0.5734, 0.6159], ["O", 0.4228, 0.7299, 0.8871], ["O", 0.8766, 0.4219, 0.7076], ["O", 0.4384, 0.2495, 0.9603], ["Hf", 0.6435, 0.3943, 0.5192], ["O", 0.1683, 0.886, 0.6614], ["O", 0.3256, 0.0909, 0.5361], ["O", 0.9109, 0.6716, 0.8473], ["O", 0.6157, 0.9393, 0.8938], ["O", 0.8046, 0.4006, 0.5493], ["Hf", 0.6619, 0.3718, 0.8664], ["O", 0.4854, 0.3858, 0.8609], ["O", 0.8052, 0.9715, 0.9588], ["O", 0.589, 0.4619, 0.7452], ["Hf", 0.9758, 0.1095, 0.7332], ["Hf", 0.4215, 0.1863, 0.5863], ["Ge", 0.8331, 0.9328, 0.6765], ["O", 0.702, 0.9944, 0.6404], ["Ge", 0.1951, 0.6999, 0.556], ["O", 0.7777, 0.8058, 0.8013], ["O", 0.7614, 0.5262, 0.9539], ["O", 0.5934, 0.6517, 0.9891], ["Hf", 0.9594, 0.9573, 0.5438], ["O", 0.0664, 0.0823, 0.567], ["O", 0.2361, 0.3171, 0.8863], ["Hf", 0.8393, 0.1401, 0.8254], ["O", 0.7075, 0.6944, 0.4693], ["O", 0.5293, 0.2947, 0.5506], ["O", 0.4404, 0.49, 0.6309], ["O", 0.2517, 0.2834, 0.581], ["O", 0.9632, 0.0205, 0.793], ["O", 0.5501, 0.4887, 0.4739], ["O", 0.7152, 0.8599, 0.7094], ["O", 0.8895, 0.8479, 0.6335], ["Hf", 0.5503, 0.7871, 0.6767], ["Hf", 0.8599, 0.6066, 0.9079], ["O", 0.3929, 0.2531, 0.7131], ["O", 0.9881, 0.3112, 0.6265], ["Hf", 0.7515, 0.37, 0.7509], ["Ge", 0.9475, 0.4456, 0.5298], ["Hf", 0.9703, 0.845, 0.8189], ["O", 0.9611, 0.2131, 0.869], ["O", 0.1319, 0.6225, 0.9899], ["Hf", 0.5513, 0.0696, 0.8505], ["O", 0.5121, 0.8943, 0.8238], ["Ge", 0.6755, 0.7125, 0.5233], ["Hf", 0.272, 0.7258, 0.8505], ["O", 0.6964, 0.5777, 0.8623], ["O", 0.5181, 0.2191, 0.6421], ["Hf", 0.6058, 0.1027, 0.6812], ["O", 0.3705, 0.3665, 0.4404], ["O", 0.5981, 0.6732, 0.8035], ["O", 0.7954, 0.7842, 0.5508], ["O", 0.8637, 0.8699, 0.4433], ["Hf", 0.166, 0.1956, 0.5323], ["O", 0.9081, 0.2746, 0.9606], ["O", 0.2131, 0.4007, 0.6688], ["O", 0.6217, 0.5762, 0.5472], ["Hf", 0.6701, 0.9221, 0.5819], ["Hf", 0.623, 0.8827, 0.7704], ["Hf", 0.367, 0.1065, 0.7508], ["O", 0.2819, 0.4685, 0.9561], ["Hf", 0.2982, 0.1772, 0.9307], ["Hf", 0.3515, 0.2957, 0.8313], ["O", 0.8295, 0.5501, 0.7722], ["Hf", 0.4589, 0.5926, 0.764], ["O", 0.3273, 0.6836, 0.7957], ["O", 0.111, 0.1929, 0.7016], ["O", 0.375, 0.5109, 0.7122], ["Hf", 0.5237, 0.393, 0.6841], ["O", 0.832, 0.4176, 0.8896], ["O", 0.6235, 0.1261, 0.4344], ["O", 0.4612, 0.1657, 0.8031], ["Ge", 0.7718, 0.6411, 0.8132], ["O", 0.0176, 0.7467, 0.7648], ["O", 0.3001, 0.8437, 0.5722], ["O", 0.6831, 0.1854, 0.8746], ["O", 0.8714, 0.9613, 0.8676], ["O", 0.63, 0.1229, 0.987], ["O", 0.3775, 0.7427, 0.6558], ["Hf", 0.5808, 0.7592, 0.8652], ["O", 0.3893, 0.134, 0.8776], ["Hf", 0.3165, 0.9211, 0.6311]]}, "definitions": "The barrier for holes is the channel's valence edge less the insulator's, and that for electrons is the insulator's conduction edge less the channel's. By our own rule, the glass's valence edge passes over one filled level for every 20 anions, which in oxides usually puts it 0.2 to 0.7 eV under the highest, and with nitrogen can put it further. Its conduction edge passes over up to as many empty levels that are spread over fewer than ten atoms.", "run_times": ["r²SCAN and HSE06 on the channel's crystal in our DFT code (8 atoms): 26 s on 16 vCPUs (Intel Xeon).", "melt, quench and vibrations of the glass with PET-MAD, 6 runs (105 atoms): 1,122 to 1,193 s each on 4 vCPUs (Intel Xeon).", "r²SCAN relaxation of the glass in our DFT code, 6 runs (105 atoms): 299 to 1,637 s each on 16 vCPUs (Intel Xeon).", "levels of the glass in our DFT code, once with HSE06 and twice with dielectric-dependent PBE0, 6 runs (105 atoms): 559 to 3,301 s each on 16 vCPUs (Intel Xeon).", "melt and quench of the insulator on the channel with PET-MAD, 10 runs (224 atoms): 444 to 1,572 s each on 16 vCPUs (AMD EPYC, Intel Xeon).", "r²SCAN relaxation of the stack in our DFT code, 10 runs (224 atoms): 157 to 998 s each on 16 vCPUs (AMD EPYC, Intel Xeon)."]}